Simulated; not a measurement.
{"title": "A matched pair for the selective deposition of Co: Co(CO)₃(NO), with no inhibitor, on Ru(0001) and on SiO₂", "precursor": "Co(CO)₃(NO) [tricarbonyl(nitrosyl)cobalt]", "co-reactant": "H₂ [hydrogen]", "series": ["Selective deposition: Co(CO)₃(NO) [tricarbonyl(nitrosyl)cobalt], with no inhibitor, on two surfaces. The first is each member in turn, and the second is amorphous SiO₂ with 4.1 OH per nm²", "Selective deposition: each precursor, with no inhibitor, on two surfaces. The first is bare Ru(0001), and the second is amorphous SiO₂ with 4.1 OH per nm²"], "method": "Plane-wave PAW DFT, on periodic slabs. Learned potentials quenched any glass and proposed the poses and paths, and r²SCAN+rVV10 refined the lowest, so it gives the structures, bond lengths and charges. The other functionals' energies are single points on those structures, with hybrids only where the slab has a gap. A lower pose or path may exist, and only a few sorts of first reaction were searched.", "known_errors": "Such calculations failed our test of whether they predict a measured selectivity. A kinetic rule, which we fixed beforehand, turned their energies into a call of growth on one surface, on the other, or with no selectivity. It was right for 22 of 50 published cases (44%), where always saying “no selectivity” is right for 25. Of the 25 selective cases it got 6 and had 3 backwards, and it called 9 of the other 25 selective. Where all the functionals agreed it was right for 19 of 38. On 24 further cases it got 11, as does that same guess. This tests the slabs, the energies and that rule together, and says nothing of any one energy's accuracy. The simpler comparisons of rates that are given here weren't tested themselves, and neither they nor the methods' agreement should be read as a forecast of whether or where a film grows. Each surface is one small, ideal patch, which is taken to stay as it is. A rate is that of the most reactive site that was found, however scarce, so a face with few such sites can seem as reactive as one with many. Steps, grain boundaries, dirt, later reactions, the precursor's decomposition in the gas and the growth of nuclei are left out, so a ratio of first steps' rates isn't a film's selectivity. This method's transition states missed our check against measurements: r²SCAN+rVV10 put 18 of 19, mostly of small molecules on silicon and metals, lower against the gas than experiments do, and was off by 0.38 eV on average (76% of their mean size, or 3.7 decades in a rate at 250 °C), and rev-vdW-DF2 by 0.30 eV (59%). A second check judged r²SCAN+rVV10's mean errors by pass marks that we fixed beforehand. Its measurements are mostly of small molecules, and its desorptions mostly of weakly bound ones, near 200 K. The 55 free-energy barriers to desorption from metals were 22% off, mostly too high, which passes, but is no better than guessing one value for all (rev-vdW-DF2 was 30% off, mostly too low, and misses). Without Au and Ag r²SCAN+rVV10's error is 32%, which would miss. The 31 on bare oxides and graphite were 18% off, which passes (rev-vdW-DF2 was 29% off, and misses). The 20 prefactors of desorption were 1.5 decades off, mostly too high, which only just passes, but is no better than guessing one value for all. The 16 free-energy barriers to a first reaction on metals were 26% off, mostly too low, which misses (rev-vdW-DF2 was 26% off, mostly too low, and misses). The 14 free-energy barriers to a layer's decomposition on metals were 51% off, mostly too high, which misses, and is no better than guessing one value for all (rev-vdW-DF2 was 50% off, and misses). The worst was four times too high, in a perfect layer that left its fragments no free site, and 3 more layers gave no value. The 10 chances that a precursor reacts at a collision were 4.2 decades off, too high in 8, which misses, and is no better than guessing one value for all (rev-vdW-DF2 was 4.0 decades off, too high in 8, and misses). About half of those references are our estimates from the dose that saturates a face, whereas the calculation is for its best site. The 12 chances that H₂ or CH₄ reacts at a collision with a metal were 1.6 decades off, too high in 12, which passes (rev-vdW-DF2 was 1.0 decades off, too high in 10, and passes). The 43 full layers' densities were 27% off, which misses. On metals the outcome was right for 42 of 43 molecules that react on heating, and 18 of 27 that leave whole, which misses. Another 5 of its slowest cases hadn't ended. No rate was checked for a precursor of Mo, Ru or Hf, on a native oxide, or for any precursor on a layer. The SiO₂ slab isn't in its lowest form. The values here count from the slab as it was prepared, unless they say otherwise.", "definitions": "Energies are electronic ones, in eV, with no zero-point term. A binding energy, a top and a reaction energy count from the surface and the molecule apart, and are negative where they lie lower. A reaction's top is its highest saddle, or what stands in for one, and its products may lie higher still. Its barrier is that top above the whole molecule's bound state, as it's given. No barrier was searched between that state and the gas or a path's start, so the desorption barrier is taken as the binding's size. A reaction's values are those of the site where its path was followed, and its product may lie lower at another. A table of the fastest reaction's rates takes each method's own fastest at each temperature. A star marks what is bound to the surface, and ·H a molecule or ligand that has taken up a hydrogen.", "rates": {"about": "Rates are by transition-state theory, from each named method's energies on r²SCAN+rVV10's structures, with a value for each temperature. The spread is the range of the methods' logarithms. rev-vdW-DF2 and optB88-vdW are close kin, so their agreement shows little. Gases are ideal, with their translation, rigid rotation, symmetry number and spin. Calculated vibrations are r²SCAN+rVV10's harmonic ones, of the whole molecule and of the surface's light atoms that it engages. A small imaginary one counts as real, and any under 50 cm⁻¹ is raised to that. Every site is taken to cover 0.2 nm², to match the calculated one, to ignore its neighbours and to trap each molecule that strikes it while it's empty. Desorption follows from that by detailed balance. “At once” marks a constant over kT/h, about 10¹³ s⁻¹, where this theory fails and no spread is given. A reaction's rate is how fast an unreacted site is converted for good, if that were its only reaction. A product can fall back until its by-product leaves, or until a further step uses it up, which is assumed to take a second. Only the time that a site spends unreacted is counted, so a rate can exceed that step's. An H atom that splits off an arriving molecule on a metal is assumed not to return. The rate includes the wait for a molecule, so it can't exceed the collisions, and methods that all reach that limit may still differ on the barrier. Tunnelling, other conformers and a weakly bound molecule's free gliding are left out, so the spread isn't the whole error. These are single steps on an ideal face, and not rates of growth.", "celsius": [150, 250, 350], "pressures_Pa": {"precursor": 10, "co-reactant": 100}}, "surfaces": {"Ru(0001)": {"is": "bare Ru(0001)", "work_function_eV": {"r²SCAN+rVV10": 5.15}}, "SiO₂": {"is": "amorphous SiO₂ with 4.1 OH per nm²", "note": "This is one patch of 1.5 nm² of one glass, whose sites differ from each other and from other patches'. It has strained small rings, and hollows about 5 Å deep.", "slab's_band_edges_from_the_vacuum_eV": {"r²SCAN+rVV10": {"highest_filled": -8.15, "lowest_empty": -1.93}, "HSE06-D3(BJ)": {"highest_filled": -9.09, "lowest_empty": -1.75}}}}, "precursor_on_the_clean_surfaces": {"Ru(0001)": {"cell": "1.01 nm², 64 atoms before the gas, 3×3 k-points and 540 eV", "whole_molecule": {"held_by": "5 bonds between its C and the face's Ru, 2 bonds between its N and the face's Ru, 3 bonds between its Co and the face's Ru and 3 bonds between its O and the face's Ru", "shortest_distances_Å": {"its C to the face's Ru": 2.04, "its N to the face's Ru": 2.03, "its Co to the face's Ru": 2.47}, "its_most_stretched_bond": "Co–N, by 20%", "bader_charge_of_the_bound_molecule_e": -1.6, "binding_energy_eV": {"r²SCAN+rVV10": -4.16, "rev-vdW-DF2": -3.54, "optB88-vdW": -3.35, "spread": "0.81 eV (19%)"}, "vibrations": "calculated", "desorption": {"log10_prefactor_per_second_at_250_C": 20.1, "log10_rate_constant_per_second": {"r²SCAN+rVV10": [-29.6, -20.0, -13.6], "rev-vdW-DF2": [-22.2, -14.1, -8.6], "optB88-vdW": [-19.9, -12.2, -7.1], "spread": [9.7, 7.8, 6.5]}}}, "fastest_reaction_by_r²SCAN+rVV10_at_250_C": {"equation": "Co(CO)₃(NO) → Co(CO)₂(NO)* + CO*", "doubts": ["Some of these results are doubtful; see the notes after them."], "sort": "scission of its Co–CO bond", "lengths_at_its_top_Å": {"Co–C, parting": 1.96}, "bader_charge_of_the_gas's_atoms_at_its_end_e": -1.29, "barrier_eV": {"r²SCAN+rVV10": 0.27, "rev-vdW-DF2": 0.17, "optB88-vdW": 0.08, "spread": "0.19 eV (70%)"}, "top_eV": {"r²SCAN+rVV10": -3.88, "rev-vdW-DF2": -3.36, "optB88-vdW": -3.27, "spread": "0.61 eV (16%)"}, "reaction_energy_eV": {"r²SCAN+rVV10": -4.21, "rev-vdW-DF2": -3.64, "optB88-vdW": -3.55, "spread": "0.66 eV (16%)"}, "vibrations": "calculated", "log10_prefactor_per_second_at_250_C": 13.5, "notes_on_the_results": {"doubts": ["By r²SCAN+rVV10 at 250 °C its product mostly falls back, so its rate rests on the assumed further step, and would be higher if that is quicker, as when its parts move apart on the metal or one of them desorbs.", "Its saddle is very loose, or another motion's.", "Its reaction energy is that of a lower form of the product, to which no way was calculated."]}}, "log10_rate_of_the_fastest_reaction_per_site_per_second": {"r²SCAN+rVV10": [1.6, 1.5, 1.5], "rev-vdW-DF2": [2.2, 2.0, 1.9], "optB88-vdW": [3.3, 3.0, 2.7], "spread": [1.7, 1.5, 1.2]}, "other_reactions": [{"equation": "Co(CO)₃(NO) → Co(CO)₃* + NO*", "doubts": ["Some of these results are doubtful; see the notes after them."], "r²SCAN+rVV10": {"top_eV": -3.73, "reaction_energy_eV": -4.3}, "notes_on_the_results": {"doubts": ["At 250 °C its product mostly falls back.", "Its saddle is very loose, or another motion's."]}}]}, "SiO₂": {"cell": "1.45 nm², 101 atoms before the gas, 1×1 k-points and 540 eV", "whole_molecule": {"held_by": "1 hydrogen bond between its O and the face's H", "shortest_distances_Å": {"its O to the face's H": 1.9}, "bader_charge_of_the_bound_molecule_e": 0.01, "binding_energy_eV": {"r²SCAN+rVV10": -0.7, "rev-vdW-DF2": -0.58, "optB88-vdW": -0.87, "HSE06-D3(BJ)": -0.76, "ωB97M-V": -0.69, "spread": "0.29 eV (41%)"}, "vibrations": "calculated", "desorption": {"log10_prefactor_per_second_at_250_C": 17.6, "log10_rate_constant_per_second": {"r²SCAN+rVV10": [10.5, 11.9, 12.8], "rev-vdW-DF2": [12.0, "at once", "at once"], "optB88-vdW": [8.6, 10.3, 11.5], "HSE06-D3(BJ)": [9.9, 11.4, 12.4], "ωB97M-V": [10.6, 12.0, 12.9], "spread": [3.4, null, null]}}}, "fastest_reaction_by_r²SCAN+rVV10_at_250_C": {"equation": "Co(CO)₃(NO) → Co(CO)₂(NO)* + CO", "sort": "loss of its CO to the gas", "lengths_at_its_top_Å": {"Co–C, parting": 2.87, "Co–O, forming": 2.42}, "barrier_eV": {"r²SCAN+rVV10": 1.59, "rev-vdW-DF2": 1.5, "optB88-vdW": 1.44, "HSE06-D3(BJ)": 1.38, "ωB97M-V": 1.09, "spread": "0.50 eV (31%)"}, "top_eV": {"r²SCAN+rVV10": 0.89, "rev-vdW-DF2": 0.92, "optB88-vdW": 0.57, "HSE06-D3(BJ)": 0.62, "ωB97M-V": 0.4, "spread": "0.52 eV (58%)"}, "reaction_energy_with_the_by_product_in_the_gas_eV": {"r²SCAN+rVV10": 0.9, "rev-vdW-DF2": 0.9, "optB88-vdW": 0.66, "HSE06-D3(BJ)": 0.65, "ωB97M-V": 0.47, "spread": "0.43 eV (48%)"}, "desorption_barrier_of_the_by_product_eV": {"r²SCAN+rVV10": 0.12, "rev-vdW-DF2": 0.09, "optB88-vdW": 0.14, "HSE06-D3(BJ)": 0.12, "ωB97M-V": 0.12, "spread": "0.05 eV (42%)"}, "vibrations": "calculated", "log10_prefactor_per_second_at_250_C": 14.4}, "log10_rate_of_the_fastest_reaction_per_site_per_second": {"r²SCAN+rVV10": [-10.4, -8.3, -6.8], "rev-vdW-DF2": [-10.8, -8.6, -7.1], "optB88-vdW": [-6.6, -5.2, -4.3], "HSE06-D3(BJ)": [-7.2, -5.7, -4.7], "ωB97M-V": [-4.7, -3.6, -2.9], "spread": [6.1, 5.0, 4.2]}}}, "co_reactant_on_the_clean_surface": {"Ru(0001)": {"cell": "1.01 nm², 64 atoms before the gas, 3×3 k-points and 510 eV", "doubts": ["Some of these results are doubtful; see the notes after them."], "whole_molecule": {"held_by": "2 bonds between its H and the face's Ru", "shortest_distances_Å": {"its H to the face's Ru": 1.7}, "its_most_stretched_bond": "H–H, by 28%", "bader_charge_of_the_bound_molecule_e": -0.07, "binding_energy_eV": {"r²SCAN+rVV10": -0.68, "rev-vdW-DF2": -0.51, "optB88-vdW": -0.43, "spread": "0.25 eV (37%)"}, "vibrations": "calculated", "desorption": {"log10_prefactor_per_second_at_250_C": 14.7, "log10_rate_constant_per_second": {"r²SCAN+rVV10": [7.1, 8.5, 9.5], "rev-vdW-DF2": [9.1, 10.2, 10.9], "optB88-vdW": [10.1, 11.0, 11.6], "spread": [3.0, 2.5, 2.1]}}}, "fastest_reaction_by_r²SCAN+rVV10_at_250_C": {"equation": "H₂ → H* + H*", "doubts": ["Some of these results are doubtful; see the notes after them."], "sort": "scission of its H–H bond", "lengths_at_its_top_Å": {"H–H, parting": 1.17}, "bader_charge_of_the_gas's_atoms_at_its_end_e": -0.56, "barrier_eV": {"r²SCAN+rVV10": 0.02, "rev-vdW-DF2": 0.03, "optB88-vdW": 0.04, "spread": "0.02 eV"}, "top_eV": {"r²SCAN+rVV10": -0.66, "rev-vdW-DF2": -0.48, "optB88-vdW": -0.38, "spread": "0.28 eV (42%)"}, "reaction_energy_eV": {"r²SCAN+rVV10": -1.38, "rev-vdW-DF2": -1.17, "optB88-vdW": -1.04, "spread": "0.34 eV (25%)"}, "vibrations": "calculated", "notes_on_the_results": {"doubts": ["By r²SCAN+rVV10 at 250 °C its H could return within a second, so its rate holds only if that H is carried off."]}}, "log10_rate_of_the_fastest_reaction_per_site_per_second": {"r²SCAN+rVV10": [6.3, 6.2, 6.2], "rev-vdW-DF2": [6.3, 6.2, 6.2], "optB88-vdW": [6.3, 6.2, 6.2], "spread": [0.0, 0.0, 0.0]}, "notes_on_the_results": {"doubts": ["The bound molecule has a bond far longer than in the gas (H–H, by 28%), so it's only loosely called whole."]}}}, "comparison": {"about": "These are calculated steps on ideal slabs, and no forecast of whether or where a film grows, even where the methods agree. A rule that we built on such steps called 22 of 50 published cases of selective deposition rightly (44%), where always saying “no selectivity” gets 25. What follows comes from the same states as the rates above. The precursor's uptake is how often an empty site gains it for at least a second. Where the bound molecule stays that long, every collision is assumed to count, less any that a calculated saddle before that state turns back. Otherwise it's the collisions times the chance of its likeliest reaction that leaves its central atom there. It has a range where a product can fall back or carry that atom off, or where the whole molecule, if it ignored its neighbours, would fill most sites but leaves within a second, as the further step that uses that state up takes a second or no time. Where r²SCAN+rVV10 has a by-product leave within that second, its calculated exit is the further step, and gives no range.", "log10_of_the_precursor's_uptake_on_Ru(0001)_over_that_on_SiO₂": {"r²SCAN+rVV10": [14.7, 12.6, 11.0], "rev-vdW-DF2": [15.1, 12.9, 11.3], "optB88-vdW": [10.9, 9.5, 8.5], "spread": [4.2, 3.4, 2.8]}, "at_250_C": "By r²SCAN+rVV10, on Ru(0001) the precursor binds by 4.2 eV and stays, and is assumed to be taken up at every collision, which is an upper limit, as any barrier on its way in is left out. On SiO₂ the precursor is taken up by reacting (Co(CO)₃(NO) → Co(CO)₂(NO)* + CO), at about 10^-8 s⁻¹. Its calculated uptake is at least tenfold faster on Ru(0001) by all 3 methods."}}